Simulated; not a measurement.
{"formula": "C12H14Cl2N2Sn", "space_group": "P2_1/c", "property": "relaxed structure and formation energy", "method": {"name": "r²SCAN+rVV10", "program": "dft", "known_error": "On molecular and organic crystals with hydrogen in our tests, none with a Hubbard U, it put 14 formation energies 0.1 eV per atom below their measured enthalpies, and made volumes 5% too small, on average. Its competing phases and elements may have used one too. Put on one zero, their energies agreed within 0.13 meV per atom in nine of ten, but about one magnetic run in fifty ended in another state."}, "notes": ["The values with spin–orbit coupling rest on a further run, with no atom moved. All the others leave it out.", "The hull is built from a list of measured and predicted phases of these elements, in the same method. Most of those were relaxed by a learned potential and then loosely by DFT, which in a few left the potential's cell as it was.", "The formation energy leaves out zero-point energy, which matters with so much hydrogen.", "An organic compound can lie far above the hull and still keep, since its bonds change only over high barriers.", "The groups are judged by their atoms' distances, and leave out bonds to metals.", "A label such as H1 counts that element's sites, in the structure's order.", "Our list of phases has no other structure of this formula, so none was compared.", "The gap in r²SCAN+rVV10 is typically 20 to 30% too narrow, by our tests."], "values": {"formation_energy_eV_per_atom": -0.147, "energy_above_hull_meV_per_atom": 188, "cohesive_energy_eV_per_atom": 4.69, "band_gap_eV": 2.76, "gap_is_direct": false, "least_direct_gap_eV": 2.79, "density_g_per_cm3": 1.87, "volume_Å3_per_atom": 10.78, "magnetic_order": "none", "formation_energy_with_spin_orbit_eV_per_atom": -0.147, "band_gap_with_spin_orbit_eV": 2.75, "least_direct_gap_with_spin_orbit_eV": 2.79, "covalent_groups_of_non_metals_per_formula_unit": {"C10H8N2": 1, "CH3": 2}, "dimensions_of_bonding": 1, "is_polar": false, "nearest_neighbours_Å": {"H–C": 1.08, "N–C": 1.34, "C–C": 1.38, "Sn–C": 2.13, "Sn–Cl": 2.58}, "neighbours": {"N": "2 C at 1.34 Å (118° apart) and 1 Sn at 2.39 Å", "H1, H2, H3, H4, H5, H6 and H7": "1 C at 1.08 to 1.09 Å", "Sn": "2 C at 2.13 Å (180° apart), 2 N at 2.39 Å and 2 Cl at 2.58 Å [SnC₂N₂Cl₂ octahedron]", "C1 and C4": "1 H at 1.08 Å, 1 N at 1.34 Å and 1 C at 1.38 Å (N–C–C 123°)", "C2": "3 H at 1.09 Å and 1 Sn at 2.13 Å", "C3 and C6": "1 H at 1.08 Å and 2 C at 1.38 to 1.40 Å (C–C–C 120°)", "C5": "3 C (2 at 1.40 and 1 at 1.48 Å)", "Cl": "1 Sn at 2.58 Å"}, "lowest_mixture_of_other_formulas": [{"formula": "NH4Cl", "space_group": "P-43m", "share_of_atoms": 0.387, "formation_energy_eV_per_atom": -0.706, "structure_is_from": "the Materials Project"}, {"formula": "C", "share_of_atoms": 0.339}, {"formula": "CH4", "space_group": "I-43m", "share_of_atoms": 0.242, "formation_energy_eV_per_atom": -0.258, "structure_is_from": "the Materials Project"}, {"formula": "Sn", "share_of_atoms": 0.032}], "energy_above_that_mixture_meV_per_atom": 188}, "structure": {"cell": {"a": 6.328, "b": 10.01, "c": 10.642, "beta": 97.48}, "sites": [["N", "4e", 0.1871, 0.2065, 0.9944], ["H", "4e", 0.0519, 0.2142, 0.6438], ["H", "4e", 0.1294, 0.5047, 0.7512], ["H", "4e", 0.2001, 0.6587, 0.6822], ["H", "4e", 0.2628, 0.0071, 0.6557], ["H", "4e", 0.3545, 0.5116, 0.6655], ["H", "4e", 0.3393, 0.1435, 0.8455], ["H", "4e", 0.4443, 0.6546, 0.1622], ["Sn", "2a", 0, 0, 0], ["C", "4e", 0.1678, 0.1966, 0.579], ["C", "4e", 0.1955, 0.5504, 0.6721], ["C", "4e", 0.2864, 0.0803, 0.5838], ["C", "4e", 0.3252, 0.2248, 0.911], ["C", "4e", 0.4335, 0.0607, 0.4981], ["C", "4e", 0.4487, 0.1616, 0.409], ["Cl", "4e", 0.2673, 0.6178, 0.373]], "relaxed_in": "r²SCAN+rVV10", "before_relaxation": {"source": "a measured one from the Crystallography Open Database", "space_group": "P2_1/c", "cell": {"a": 6.548, "b": 9.905, "c": 10.839, "beta": 95.79}, "sites": [["N", "4e", 0.1862, 0.2082, 0.992], ["H", "4e", 0.071, 0.2024, 0.6288], ["H", "4e", 0.143, 0.509, 0.731], ["H", "4e", 0.195, 0.641, 0.669], ["H", "4e", 0.2683, 0.0121, 0.6365], ["H", "4e", 0.315, 0.515, 0.663], ["H", "4e", 0.341, 0.1581, 0.8548], ["H", "4e", 0.4548, 0.6547, 0.1451], ["Sn", "2a", 0, 0, 0], ["C", "4e", 0.1686, 0.1934, 0.5726], ["C", "4e", 0.188, 0.5507, 0.6636], ["C", "4e", 0.2874, 0.0782, 0.5779], ["C", "4e", 0.3258, 0.2254, 0.913], ["C", "4e", 0.4327, 0.0607, 0.4975], ["C", "4e", 0.4499, 0.162, 0.4126], ["Cl", "4e", 0.2517, 0.6177, 0.3679]]}}, "measured": ["Measured at 298 K: a = 6.548 Å, b = 9.905 Å, c = 10.839 Å and β = 95.79° (Ng, Acta Crystallographica C, 1998; COD 2007765). The relaxed volume is 4.4% smaller. In the measured cell, the relaxed fractional coordinates put every atom but H within 0.12 Å of its measured place, and every H within 0.26 Å. A measured place of H is often rough, above all where it was found with X-rays, which hardly see H and put it too near the atom that it is bonded to."], "notes_on_the_results": {"notes": ["DFT reaches this structure both by itself and after a learned potential has taken the relaxation's first steps. No distortion of lower symmetry was looked for, except any that an order of spins or orbitals brings, so the crystal may be unstable against one.", "The strongest bonds, judged by their lengths, form chains, and the shortest contact between those is H–H at 2.36 Å. Between atoms other than H it is C–Cl at 3.40 Å.", "The formation energy is relative to N₂ molecules, H₂ molecules, grey Sn, graphite and Cl₂ molecules.", "No moments survive from a start with parallel spins.", "The band gap is indirect, from a point near k = (0.13, 0, −0.24) to the zone-boundary point k = (0.5, 0, 0). The least direct gap lies at the zone-boundary point k = (0.5, 0, 0). Here k is in the reciprocal axes of the conventional cell."]}, "run_times": {"relaxation_and_ground_state": ["The learned potential PET-MAD, first guess at the structure, which DFT may not use (62 atoms): 31 s on 4 vCPUs (AMD EPYC).", "r²SCAN+rVV10 single point, 3 runs (62 atoms): from 11 s (12 k-points) to 17 s (16 k-points, spin-polarised) on 16 vCPUs (AMD EPYC), summing to 42 s.", "r²SCAN+rVV10 relaxation, 5 runs (62 atoms): from 12 s (16 k-points, 2 steps) to 31 s (12 k-points, 13 steps) on 16 vCPUs (AMD EPYC), summing to 1.7 min.", "r²SCAN+rVV10 single point with band energies, 3 runs (62 atoms, 16 k-points): from 9 s (bands at 10 k-points) to 24 s (bands at 68 k-points) on 16 vCPUs (AMD EPYC), summing to 48 s.", "r²SCAN+rVV10+SOC single point with band energies (62 atoms, 12 k-points, bands at 15 k-points): 39 s on 16 vCPUs (AMD EPYC).", "Together these used 64 vCPU-minutes."]}}